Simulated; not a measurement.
{"formula": "MgTeO4", "space_group": "P2/c", "property": "elastic stiffness", "method": {"name": "r²SCAN, from the stresses under strains of about 1% with the atoms relaxed, at 0 K", "program": "dft", "known_error": "In our tests of r²SCAN on semiconductors and insulators without moments, the bulk modulus was typically 6% from the measured one (167 crystals), and the shear modulus 4%, mostly too high (57)."}, "notes": ["The constants are the independent ones, in Voigt's notation, with x along a and y in the plane of a and b.", "The first three moduli are a polycrystal's, as Hill's means of Reuss's and Voigt's bounds, and they give the sound speeds and the Debye temperature. The hydrostatic bulk modulus is a single crystal's, in the limit of zero pressure. The minimum conductivity is Cahill's estimate of what vibrations alone would carry in the same solid fully disordered, at high temperature, and isn't the crystal's.", "An elastically stable crystal can still have unstable vibrations.", "The values leave out spin–orbit coupling.", "The remaining notes are on the crystal's structure and ground state.", "The gap in r²SCAN is typically 20 to 30% too narrow, by our tests."], "structure": {"cell": {"a": 4.689, "b": 5.599, "c": 5.038, "beta": 93.11}, "sites": [["Mg", "2e", 0, 0.1525, 0.25], ["Te", "2f", 0.5, 0.6662, 0.25], ["O", "4g", 0.24, 0.1229, 0.5949], ["O", "4g", 0.2818, 0.395, 0.0665]], "relaxed_in": "r²SCAN", "starting_structure": "a calculated one from the Materials Project"}, "values": {"bulk_modulus_GPa": 141, "shear_modulus_GPa": 85.5, "young_modulus_GPa": 213, "poisson_ratio": 0.25, "elastically_stable": true, "elastic_constants_GPa": {"C11": 219, "C12": 96.5, "C13": 95.9, "C22": 235, "C23": 76.5, "C33": 311, "C44": 90.3, "C55": 88.4, "C66": 93.3, "C15": 24.2, "C25": 6.7, "C35": 37.2, "C46": 2.5}, "density_g_per_cm3": 5.43, "hydrostatic_bulk_modulus_GPa": 138, "bulk_modulus_bounds_GPa": [138, 145], "shear_modulus_bounds_GPa": [83.5, 87.5], "universal_anisotropy_index": 0.29, "bulk_over_shear_modulus": 1.65, "young_moduli_along_x_y_z_GPa": [162, 188, 254], "linear_compressibilities_along_x_y_z_per_TPa": [2.81, 2.52, 1.94], "longitudinal_sound_speed_km_per_s": 6.86, "transverse_sound_speed_km_per_s": 3.97, "mean_sound_speed_km_per_s": 4.4, "debye_temperature_K": 589, "minimum_lattice_thermal_conductivity_W_per_m_K": 1.7}, "ground_state": {"method": "r²SCAN", "program": "dft", "energy_above_hull_meV_per_atom": 0, "magnetic_order": "none"}, "run_times": {"this_property": ["r²SCAN relaxation in a fixed cell for the elastic constants, 8 runs (12 atoms, 150 k-points): from 6 s to 28 s (both of those: 5 steps) on 16 vCPUs, summing to 1.7 min.", "r²SCAN relaxation in a fixed cell for the elastic constants (12 atoms, 150 k-points, 5 steps): 29 s on 4 vCPUs (Intel Xeon Platinum 8488C).", "Together these used 29 vCPU-minutes."]}}